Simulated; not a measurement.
{"kind": "a ferroelectric domain wall", "material": "ZrO₂", "phase": "the polar orthorhombic phase (Pca2₁), with its long axis a, its polar and spacer layers of oxygen stacked along b, and its polar axis c. Its non-polar parent is taken as the cubic fluorite", "condition": "on its own relaxed lattice", "wall": "180° wall on (100), with the tetragonal pattern kept and the polar layers shifted by half a cell", "domains": "B is A under the operation (a,−b,−c) about a cation's site of the cubic fluorite. The tetragonal pattern is the oxygen columns' alternating shift along a.", "route": "As the wall moves, each oxygen stays within its own tetrahedron of cations.", "method": "Plane-wave PAW DFT at 0 K, with no applied field and no zero-point energy, in the DFT code, whose builds are named with the runs below. The main method is r²SCAN+rVV10, on whose forces the structures were relaxed. The periodic cell has 120 sites and two walls, and is 53 Å long. The learned potential PET-MAD proposed some starts and steps.", "lab_check": "No measured wall energy, barrier or binding energy was found for HfO₂ or ZrO₂, so these values are unchecked. Of the first twelve 180° walls calculated in Hf₀.₅Zr₀.₅O₂, the main method's lowest is the one that is locally Pbca, which is the one that has been imaged (PMC8814215). That is a weak test, since earlier calculations agree. A preprint's line scans find more La at two of HfO₂'s walls than in the domains (arXiv:2603.15041), and our mark, set beforehand, was that La paired with a vacancy binds by over 0.05 eV at more than half of the walls. It does so at four of the six that were calculated, one of them by only 0.07 eV, and the other two give no binding, since the vacancy hops. That too is weak, as it tests only a sign, and our rule for telling a hop was settled after those runs.", "the_same_wall_relaxed_in_other_methods_on_their_own_lattices": {"doubts": ["Some of these results are doubtful; see the notes after them."], "wall_energy_mJ_per_m2": {"r²SCAN": 334.8, "PBEsol": 365.3}, "barrier_to_one_step_mJ_per_m2": {"r²SCAN": 5.8, "PBEsol": 6.9}, "notes_on_the_results": {"doubts": ["In r²SCAN+rVV10 there is no value, since the walls didn't stay where they were put."]}}, "no_result": "On relaxing in r²SCAN+rVV10, the walls didn't stay where they were put.", "run_times": ["r²SCAN+rVV10 relaxation of the unit cell, with starts or steps proposed by the learned potential PET-MAD, and its Berry phases (12 atoms): 42 s on 8 vCPUs (AMD EPYC).", "r²SCAN+rVV10 relaxations and elastic bands of a clean wall in the DFT code, with starts or steps proposed by the learned potential PET-MAD and a rough term for long-range fields (120 atoms): 480 s on 16 vCPUs (AMD EPYC).", "r²SCAN relaxation of the unit cell, with starts or steps proposed by the learned potential PET-MAD, and its Berry phases (12 atoms): 49 s on 8 vCPUs (AMD EPYC).", "r²SCAN relaxations and elastic bands of a clean wall in the DFT code, with starts or steps proposed by the learned potential PET-MAD and a rough term for long-range fields (120 atoms): 2,256 s on 16 vCPUs (AMD EPYC).", "r²SCAN single points, with a search for lower electronic states (120 atoms): 675 s on 16 vCPUs (AMD EPYC).", "PBEsol relaxation of the unit cell, with starts or steps proposed by the learned potential PET-MAD, and its Berry phases (12 atoms): 51 s on 8 vCPUs (AMD EPYC).", "PBEsol relaxations and elastic bands of a clean wall in the DFT code, with starts or steps proposed by the learned potential PET-MAD and a rough term for long-range fields (120 atoms): 2,352 s on 16 vCPUs (AMD EPYC).", "PBEsol single points, with a search for lower electronic states (120 atoms): 134 s on 16 vCPUs (AMD EPYC)."]}